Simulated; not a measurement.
{"material": "Pd(001) on LiAlO₂(100) (γ-LiAlO₂ structure)", "family": "metal films on oxides and halides", "design": {"metal": "Pd(001)", "substrate": "LiAlO2(100)"}, "interface": "Pd(001) on LiAlO₂(100) (γ-LiAlO₂ structure)", "metal_structure": "fcc", "model": "A clean film on a clean face, at 0 K. It is strained to a common cell with at least six of its atoms to a layer, and never to a smaller one or a multiple of that, even where the two lattices match, so it usually meets the face at many different sites. The work of adhesion is the work to part them, or twice the metal's surface energy if that is less. The contact angle follows from it by the Young–Dupré equation.", "method": "r²SCAN+rVV10 with PAW, in the DFT code. The learned potential PET-MAD searched for the face's reconstruction and the film's placing, and DFT relaxed the lowest that it found, with the ceramic's lower half held and the film's outer layers rigid. There is no dipole correction. The search had left different reconstructions on the slab's top and its underside, and the film was laid on each. The first is the top's, and the second is the underside's, copied to the top. The work is counted from the more stable interface, which is the second, to the lower of the two bare slabs and of the two free films. The structures, the distances and the work before the sides relax are that interface's. The ceramic's surface energy is that of a slab with the lower of those two reconstructions on both sides, by r²SCAN+rVV10, with its own PAW datasets and a smooth cutoff centred on 540 eV. Each material's crystal, the ceramic's surface energy and the metal's were calculated once beforehand, and aren't among this design's timed runs. The crystals are from the DFT code, and a surface energy whose method isn't given above is from the DFT code.", "check_against_measurements": {"summary": "The work of adhesion was compared with published wetting, mostly read at second hand (Harding 1970, Ogino 1973, Li 1992, Gladkikh 2015, and others). Nearly all is of liquid drops, whose works were divided by 0.78, the median ratio of the liquids' measured tensions to the calculated surface energies. On 46 pairs, changes were 0.73 J/m² off, against 0.84 for predicting none, but changes of substrate alone were no better than predicting none, and Fe, Co and Ni on silica came out about 1 J/m² too low. So the least change is supported only for a change of metal. A single contact angle, fitted to all pairs, does better, at 0.60. Pairs that reacted in the laboratory were left out, though some are allowed here, such as Ti on MgO. The angle was not scored, and the height and the barrier are unchecked. Three pairs that were found later, on Y₂O₃ and BaTiO₃, were missed by 0.4 to 0.6 J/m², and leave those figures nearly as they are. Only 16 of the listed crystals were compared, so the rest are unchecked, as are films of Sb, Bi and compounds.", "properties": {"work of adhesion": {"bar": "missed, with an error in a change of 0.73 J/m² where at most 0.45 was allowed, and 73% of signs right where 80% were needed", "least_change_taken_as_resolved": "0.8 J/m²"}}, "failed": {"a work of adhesion's change between two substrates": "an error in a change of 0.68 J/m², against a bar of 0.45 and 0.60 for predicting no change"}}, "caution": "Some of these results are doubtful; see the notes after them.", "work_of_adhesion_J_per_m2": 1.1, "work_to_part_J_per_m2": 1.1, "work_to_part_before_sides_relax_J_per_m2": 2.08, "work_to_part_by_PET_MAD_J_per_m2": null, "given_back_as_sides_relax_J_per_m2": {"film": 0.03, "ceramic": 0.95}, "contact_angle_degrees": 118, "metal_surface_energy_J_per_m2": 2.1, "ceramic_surface_energy_mean_of_both_faces_J_per_m2": 1.15, "first_layer_above_highest_ceramic_atom_angstrom": 2.01, "first_layer_to_nearest_ceramic_atom": {"Pd–O": {"least_angstrom": 2.07, "mean_angstrom": 2.62, "film_atoms": 13, "film_atoms_near_the_least": 5, "near_means_within_angstrom": 0.35}, "Pd–Al": {"least_angstrom": 2.52, "mean_angstrom": 2.91, "film_atoms": 13, "film_atoms_near_the_least": 7, "near_means_within_angstrom": 0.35}, "Pd–Li": {"least_angstrom": 2.7, "mean_angstrom": 3.04, "film_atoms": 13, "film_atoms_near_the_least": 8, "near_means_within_angstrom": 0.35}}, "in_the_top_angstrom_of_a_cell_of_the_bare_face": "4 O, 2 Li and 2 Al, for the reconstruction under the film", "area_angstrom2": 96.2, "film_principal_strains": [0.0353, -0.0565], "angle_as_laid_between_film_shortest_in_plane_bond_and_face_shortest_repeat_degrees": 31.2, "k_mesh": [4, 2, 1], "electron_barrier_with_HSE06_edges_eV": 3.43, "ceramic_HSE06_gap_on_its_mesh_eV": 6.6, "barrier_range_over_the_middle_atoms_eV": 0.54, "barrier_definition": "The bulk's HSE06 conduction edge, lined up on the electrostatic potential at the slab's middle atoms, less the slab's r²SCAN+rVV10 Fermi level. The range is the span of those atoms' line-ups. That span is between single sites of a thin, relaxed slab, and isn't the mean's error. In 173 test designs the innermost atoms alone moved the mean by at most about 0.25 eV.", "crystals": ["LiAlO₂ is indexed in P41212, with a = 5.143 Å, c = 6.233 Å, as DFT relaxed it. It started from the Crystallography Open Database's entry 4002659, which PET-MAD relaxed first."], "structure_relaxed_by_PET_MAD": {"cell_angstrom": [[0.0, 6.233, 0.0], [-15.428, 0.0, 0.0], [0.0, 0.0, 27.474]], "elements": ["O", "O", "O", "Al", "Al", "Al", "Li", "Li", "Li", "O", "O", "O", "O", "O", "O", "Li", "Li", "Li", "Al", "Al", "Al", "O", "O", "O", "O", "O", "O", "Al", "Al", "Al", "Li", "Li", "Li", "O", "O", "O", "O", "O", "O", "Li", "Li", "Li", "Al", "Al", "Al", "O", "O", "O", "O", "O", "O", "Al", "Al", "Al", "Li", "Li", "Li", "O", "O", "O", "O", "O", "O", "Li", "Li", "Li", "Al", "Al", "Al", "O", "O", "O", "O", "O", "O", "Al", "Al", "Al", "Li", "Li", "Li", "O", "O", "O", "O", "O", "O", "Li", "Li", "Li", "Al", "Al", "Al", "O", "O", "O", "Pd", "Pd", "Pd", "Pd", "Pd", "Pd", "Pd", "Pd", "Pd", "Pd", "Pd", "Pd", "Pd", "Pd", "Pd", "Pd", "Pd", "Pd", "Pd", "Pd", "Pd", "Pd", "Pd", "Pd", "Pd", "Pd", "Pd", "Pd", "Pd", "Pd", "Pd", "Pd", "Pd", "Pd", "Pd", "Pd", "Pd", "Pd", "Pd", "Pd", "Pd", "Pd", "Pd", "Pd", "Pd", "Pd", "Pd", "Pd", "Pd", "Pd", "Pd", "Pd"], "positions_angstrom": [[-6.729, 4.711, 5.5], [-1.586, 4.711, 5.5], [-11.872, 4.711, 5.5], [-8.494, 1.472, 5.856], [-3.351, 1.472, 5.856], [-13.637, 1.472, 5.856], [-8.514, 4.626, 5.553], [-3.371, 4.626, 5.553], [-13.657, 4.626, 5.553], [-6.823, 1.396, 5.662], [-1.681, 1.396, 5.662], [-11.966, 1.396, 5.662], [-9.425, 0.061, 5.994], [-4.282, 0.061, 5.994], [-14.568, 0.061, 5.994], [-6.071, 3.12, 5.992], [-0.928, 3.12, 5.992], [-11.214, 3.12, 5.992], [-6.055, 6.111, 6.153], [-0.912, 6.111, 6.153], [-11.198, 6.111, 6.153], [-9.229, 2.955, 6.252], [-4.086, 2.955, 6.252], [-14.372, 2.955, 6.252], [-6.168, 6.112, 7.959], [-1.026, 6.112, 7.959], [-11.311, 6.112, 7.959], [-9.43, 3.137, 8.02], [-4.287, 3.137, 8.02], [-14.573, 3.137, 8.02], [-9.396, 6.19, 8.099], [-4.254, 6.19, 8.099], [-14.539, 6.19, 8.099], [-6.012, 3.225, 8.186], [-0.87, 3.225, 8.186], [-11.155, 3.225, 8.186], [-8.567, 4.545, 8.563], [-3.424, 4.545, 8.563], [-13.71, 4.545, 8.563], [-6.755, 1.558, 8.671], [-1.612, 1.558, 8.671], [-11.898, 1.558, 8.671], [-6.813, 4.675, 8.729], [-1.671, 4.675, 8.729], [-11.956, 4.675, 8.729], [-8.781, 1.688, 8.777], [-3.638, 1.688, 8.777], [-13.924, 1.688, 8.777], [-6.646, 4.8, 10.493], [-1.518, 4.805, 10.486], [-11.818, 4.8, 10.487], [-8.624, 1.538, 10.542], [-3.465, 1.565, 10.55], [-13.758, 1.559, 10.551], [-8.645, 4.659, 10.667], [-3.511, 4.679, 10.637], [-13.788, 4.674, 10.636], [-6.872, 1.422, 10.736], [-1.714, 1.441, 10.713], [-12.015, 1.424, 10.731], [-9.45, 0.107, 11.101], [-4.286, 0.136, 11.129], [-14.581, 0.125, 11.122], [-6.096, 3.113, 11.234], [-0.943, 3.134, 11.23], [-11.256, 3.121, 11.21], [-6.032, -0.009, 11.309], [-0.901, -0.003, 11.288], [-11.189, -0.018, 11.298], [-9.275, 2.957, 11.325], [-4.082, 2.986, 11.379], [-14.352, 2.984, 11.394], [-6.178, 6.088, 13.073], [-1.073, 6.102, 13.041], [-11.366, 6.094, 13.059], [-9.415, 3.089, 13.094], [-4.238, 3.096, 13.153], [-14.533, 3.109, 13.168], [-14.501, 0.022, 13.215], [-9.376, 0.0, 13.244], [-4.198, 0.058, 13.281], [-6.0, 3.223, 13.294], [-0.868, 3.287, 13.251], [-11.179, 3.245, 13.255], [-8.558, 4.558, 13.508], [-3.441, 4.584, 13.684], [-13.676, 4.575, 13.688], [-6.894, 1.532, 13.705], [-1.654, 1.57, 13.684], [-12.057, 1.553, 13.634], [-6.85, 4.666, 13.851], [-1.696, 4.706, 13.894], [-11.92, 4.684, 13.95], [-8.754, 1.658, 13.841], [-3.521, 1.707, 13.924], [-13.944, 1.667, 13.961], [-17.193, 6.046, 16.079], [-16.109, 3.616, 16.038], [-14.822, 7.524, 15.891], [-20.804, 6.998, 16.067], [-19.612, 4.609, 15.938], [-18.457, 8.382, 15.936], [-23.117, 5.595, 16.078], [-22.007, 3.158, 16.05], [-26.787, 6.466, 16.029], [-25.516, 4.146, 16.0], [-24.424, 7.929, 15.897], [-29.198, 5.047, 15.941], [-27.858, 8.936, 16.076], [-16.605, 7.945, 17.992], [-15.415, 5.554, 18.024], [-14.261, 3.147, 18.036], [-20.182, 8.896, 18.028], [-18.986, 6.509, 18.045], [-17.833, 4.091, 18.022], [-22.591, 7.468, 18.034], [-21.33, 5.064, 18.021], [-26.083, 8.427, 18.013], [-24.96, 6.028, 18.027], [-23.742, 3.641, 18.032], [-28.508, 6.986, 18.02], [-27.324, 4.584, 18.018], [-17.216, 6.027, 20.028], [-16.029, 3.629, 20.028], [-14.842, 7.465, 20.028], [-20.776, 6.986, 20.028], [-19.589, 4.588, 20.028], [-18.402, 8.424, 20.028], [-23.149, 5.547, 20.028], [-21.963, 3.15, 20.028], [-26.71, 6.506, 20.028], [-25.523, 4.109, 20.028], [-24.336, 7.944, 20.028], [-29.083, 5.068, 20.028], [-27.896, 8.904, 20.028], [-16.622, 7.944, 21.974], [-15.435, 5.547, 21.974], [-14.249, 3.15, 21.974], [-20.182, 8.903, 21.974], [-18.996, 6.506, 21.974], [-17.809, 4.109, 21.974], [-22.556, 7.465, 21.974], [-21.369, 5.068, 21.974], [-26.116, 8.424, 21.974], [-24.93, 6.027, 21.974], [-23.743, 3.629, 21.974], [-28.49, 6.986, 21.974], [-27.303, 4.588, 21.974]]}, "structure_relaxed_by_DFT": {"cell_angstrom": [[0.0, 6.233, 0.0], [-15.428, 0.0, 0.0], [0.0, 0.0, 27.474]], "elements": ["O", "O", "O", "Al", "Al", "Al", "Li", "Li", "Li", "O", "O", "O", "O", "O", "O", "Li", "Li", "Li", "Al", "Al", "Al", "O", "O", "O", "O", "O", "O", "Al", "Al", "Al", "Li", "Li", "Li", "O", "O", "O", "O", "O", "O", "Li", "Li", "Li", "Al", "Al", "Al", "O", "O", "O", "O", "O", "O", "Al", "Al", "Al", "Li", "Li", "Li", "O", "O", "O", "O", "O", "O", "Li", "Li", "Li", "Al", "Al", "Al", "O", "O", "O", "O", "O", "O", "Al", "Al", "Al", "Li", "Li", "Li", "O", "O", "O", "O", "O", "O", "Li", "Li", "Li", "Al", "Al", "Al", "O", "O", "O", "Pd", "Pd", "Pd", "Pd", "Pd", "Pd", "Pd", "Pd", "Pd", "Pd", "Pd", "Pd", "Pd", "Pd", "Pd", "Pd", "Pd", "Pd", "Pd", "Pd", "Pd", "Pd", "Pd", "Pd", "Pd", "Pd", "Pd", "Pd", "Pd", "Pd", "Pd", "Pd", "Pd", "Pd", "Pd", "Pd", "Pd", "Pd", "Pd", "Pd", "Pd", "Pd", "Pd", "Pd", "Pd", "Pd", "Pd", "Pd", "Pd", "Pd", "Pd", "Pd"], "positions_angstrom": [[-6.729, 4.711, 5.5], [-1.586, 4.711, 5.5], [-11.872, 4.711, 5.5], [-8.494, 1.472, 5.856], [-3.351, 1.472, 5.856], [-13.637, 1.472, 5.856], [-8.514, 4.626, 5.553], [-3.371, 4.626, 5.553], [-13.657, 4.626, 5.553], [-6.823, 1.396, 5.662], [-1.681, 1.396, 5.662], [-11.966, 1.396, 5.662], [-9.425, 0.061, 5.994], [-4.282, 0.061, 5.994], [-14.568, 0.061, 5.994], [-6.071, 3.12, 5.992], [-0.928, 3.12, 5.992], [-11.214, 3.12, 5.992], [-6.055, 6.111, 6.153], [-0.912, 6.111, 6.153], [-11.198, 6.111, 6.153], [-9.229, 2.955, 6.252], [-4.086, 2.955, 6.252], [-14.372, 2.955, 6.252], [-6.168, 6.112, 7.959], [-1.026, 6.112, 7.959], [-11.311, 6.112, 7.959], [-9.43, 3.137, 8.02], [-4.287, 3.137, 8.02], [-14.573, 3.137, 8.02], [-9.396, 6.19, 8.099], [-4.254, 6.19, 8.099], [-14.539, 6.19, 8.099], [-6.012, 3.225, 8.186], [-0.87, 3.225, 8.186], [-11.155, 3.225, 8.186], [-8.567, 4.545, 8.563], [-3.424, 4.545, 8.563], [-13.71, 4.545, 8.563], [-6.755, 1.558, 8.671], [-1.612, 1.558, 8.671], [-11.898, 1.558, 8.671], [-6.813, 4.675, 8.729], [-1.671, 4.675, 8.729], [-11.956, 4.675, 8.729], [-8.781, 1.688, 8.777], [-3.638, 1.688, 8.777], [-13.924, 1.688, 8.777], [-6.654, 4.798, 10.496], [-1.525, 4.802, 10.491], [-11.825, 4.799, 10.491], [-8.628, 1.54, 10.536], [-3.472, 1.566, 10.545], [-13.767, 1.562, 10.547], [-8.657, 4.665, 10.636], [-3.523, 4.678, 10.614], [-13.8, 4.674, 10.622], [-6.878, 1.423, 10.738], [-1.722, 1.445, 10.723], [-12.025, 1.426, 10.738], [-9.455, 0.112, 11.106], [-4.288, 0.135, 11.133], [-14.586, 0.127, 11.127], [-6.097, 3.114, 11.217], [-0.941, 3.136, 11.228], [-11.253, 3.123, 11.196], [-6.037, -0.01, 11.299], [-0.907, -0.003, 11.283], [-11.196, -0.018, 11.291], [-9.275, 2.967, 11.312], [-4.094, 2.988, 11.371], [-14.365, 2.982, 11.396], [-6.184, 6.091, 13.061], [-1.08, 6.11, 13.036], [-11.368, 6.102, 13.052], [-9.416, 3.1, 13.076], [-4.252, 3.101, 13.139], [-14.534, 3.123, 13.167], [-14.495, 0.03, 13.204], [-9.377, 0.014, 13.209], [-4.195, 0.058, 13.237], [-6.013, 3.236, 13.286], [-0.869, 3.299, 13.272], [-11.179, 3.252, 13.24], [-8.577, 4.57, 13.516], [-3.451, 4.581, 13.684], [-13.677, 4.586, 13.685], [-6.893, 1.537, 13.665], [-1.673, 1.576, 13.65], [-12.058, 1.557, 13.592], [-6.864, 4.679, 13.847], [-1.703, 4.722, 13.903], [-11.916, 4.692, 13.942], [-8.749, 1.669, 13.819], [-3.541, 1.71, 13.916], [-13.936, 1.687, 13.972], [-17.205, 6.026, 16.073], [-16.054, 3.636, 16.028], [-14.872, 7.482, 15.87], [-20.803, 6.984, 16.02], [-19.594, 4.614, 15.896], [-18.434, 8.388, 15.921], [-23.118, 5.558, 16.059], [-21.96, 3.162, 16.025], [-26.713, 6.487, 16.01], [-25.558, 4.114, 15.963], [-24.342, 7.937, 15.88], [-29.09, 5.067, 15.929], [-27.88, 8.894, 16.03], [-16.611, 7.944, 17.949], [-15.409, 5.55, 17.981], [-14.254, 3.139, 17.991], [-20.172, 8.898, 17.981], [-19.001, 6.5, 17.997], [-17.839, 4.081, 17.972], [-22.574, 7.465, 17.984], [-21.335, 5.058, 17.981], [-26.097, 8.416, 17.965], [-24.941, 6.019, 17.986], [-23.755, 3.617, 17.972], [-28.51, 6.963, 17.96], [-27.317, 4.574, 17.979], [-17.218, 6.017, 19.955], [-16.031, 3.619, 19.955], [-14.844, 7.455, 19.955], [-20.778, 6.976, 19.955], [-19.592, 4.578, 19.955], [-18.405, 8.414, 19.955], [-23.152, 5.537, 19.955], [-21.965, 3.14, 19.955], [-26.712, 6.496, 19.955], [-25.525, 4.099, 19.955], [-24.339, 7.934, 19.955], [-29.086, 5.058, 19.955], [-27.899, 8.893, 19.955], [-16.625, 7.934, 21.901], [-15.438, 5.537, 21.901], [-14.251, 3.14, 21.901], [-20.185, 8.893, 21.901], [-18.998, 6.496, 21.901], [-17.811, 4.099, 21.901], [-22.558, 7.455, 21.901], [-21.372, 5.058, 21.901], [-26.119, 8.414, 21.901], [-24.932, 6.017, 21.901], [-23.745, 3.619, 21.901], [-28.492, 6.976, 21.901], [-27.306, 4.578, 21.901]]}, "notes_on_the_results": {"warnings": ["The ceramic's top, from which the height is taken, is at its highest O, and 0.25 Å above the bare face's. Of the atoms in its outer 1 Å, 4 of 12 O have risen by 0.11 to 0.25 Å, 3 of 6 Al have risen by 0.50 to 0.59 Å and 1 of 6 Li has sunk by 0.11 Å. The rest have kept their heights within 0.1 Å.", "The film lies on a reconstruction that, when bare, is 0.44 J/m² above the other. The work to part assumes that the face has time to rebuild as it's bared, and would be 1.54 J/m² if it hadn't. A film that is laid cold may stay on the lower reconstruction, where it takes 0.86 J/m² to part.", "The face's reconstructions come from short searches, so the film or the bare face may prefer yet another."], "why_null": "work_to_part_by_PET_MAD_J_per_m2 wasn't calculated for the slabs that give the work to part."}, "run_times": ["search of a film's placings with PET-MAD (148 atoms): 100 s on 16 vCPUs (AMD EPYC).", "r²SCAN+rVV10 relaxation of a slab, 5 runs (52 to 148 atoms): 52 to 229 s each on 16 vCPUs (AMD EPYC, Intel Xeon).", "r²SCAN+rVV10 single point of a bare slab, 2 runs (96 atoms): 23 to 43 s each on 16 vCPUs (AMD EPYC, Intel Xeon).", "r²SCAN+rVV10 single point of a bare film in the DFT code, 2 runs (52 atoms): 36 to 62 s each on 16 vCPUs (AMD EPYC, Intel Xeon).", "r²SCAN+rVV10 single point of a joined cell, 2 runs (148 atoms): 94 to 325 s each on 16 vCPUs (AMD EPYC, Intel Xeon).", "r²SCAN+rVV10 single point of a crystal (16 atoms): 6 s on 16 vCPUs (Intel Xeon).", "HSE06 single point of a crystal (16 atoms): 14 s on 16 vCPUs (Intel Xeon).", "search of a film's placings with PET-MAD (148 atoms): 83 s on 16 vCPUs (Intel Xeon).", "r²SCAN+rVV10 relaxation of a joined cell (148 atoms): 364 s on 16 vCPUs (Intel Xeon).", "r²SCAN+rVV10 relaxation of a bare slab, 2 runs (96 atoms): 77 to 603 s each on 16 vCPUs (AMD EPYC, Intel Xeon).", "r²SCAN+rVV10 relaxation of a bare film in the DFT code, 2 runs (52 atoms): 134 to 277 s each on 16 vCPUs (Intel Xeon)."]}